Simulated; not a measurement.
{"formula": "C2H6MnO6", "space_group": "P2_1/c", "property": "magnetic ordering temperature, exchange couplings and magnons", "method": {"name": "r²SCAN+U+rVV10 (U = 1.7 eV on Mn) fit to collinear orders' energies, with a classical Monte Carlo", "program": "The DFT code and UppASD 6.0.2", "known_error": "On oxides and fluorides with a U it was mostly too low, and came within a quarter of the measured ordering temperature for 7 of 9 in our first test but only 1 of 11 in a second, where it gave 0.1 to 2 times the measured one, and it was far too high for a ferromagnetic iodide."}, "notes": ["These values belong to the calculated collinear order, which may well not be the real one, and another order would have others.", "The couplings are from the energies of collinear orders, with the relaxed crystal held. 14 runs were made, in cells of up to 120 atoms. The k-meshes have 8 to 18 points.", "The model leaves out anisotropy, which can hold a collinear order against a small gain.", "The Curie–Weiss temperature is much rougher than an ordering temperature, and can have the wrong sign where couplings compete.", "A coupling's neighbours are the number of such pairs that an atom of its first site has, on average.", "With the same couplings, quantum spins S would have mean-field and Curie–Weiss temperatures (S + 1)/S times as large as these classical ones.", "With a U the couplings and magnons may still be too strong. Classical spins order too low, which can hide that in the temperature.", "An element's sites are numbered as they come in the structure.", "The remaining notes are on the crystal's structure and ground state.", "In our tests on oxides of divalent Mn or Ni, the gap in r²SCAN with a U was mostly too narrow, by up to 1.8 eV.", "r²SCAN+U+rVV10 can choose the wrong magnetic order, or give one to a crystal that really has none."], "caution": "Some of these results are doubtful; see the notes after them.", "structure": {"cell": {"a": 8.724, "b": 7.045, "c": 9.565, "beta": 98}, "sites": [["Mn", "2a", 0, 0, 0], ["Mn", "2d", 0.5, 0, 0.5], ["H", "4e", 0.0441, 0.1516, 0.2777], ["H", "4e", 0.1658, 0.0424, 0.624], ["H", "4e", 0.2086, 0.1027, 0.2347], ["H", "4e", 0.262, 0.6282, 0.4496], ["H", "4e", 0.2988, 0.088, 0.9815], ["H", "4e", 0.4031, 0.7572, 0.7494], ["C", "4e", 0.1658, 0.5974, 0.0726], ["C", "4e", 0.481, 0.1902, 0.2083], ["O", "4e", 0.0566, 0.7092, 0.0867], ["O", "4e", 0.0999, 0.1253, 0.1971], ["O", "4e", 0.2262, 0.002, 0.9249], ["O", "4e", 0.2759, 0.6361, 0.0041], ["O", "4e", 0.4111, 0.088, 0.2866], ["O", "4e", 0.4261, 0.2624, 0.5845]], "relaxed_in": "r²SCAN+U+rVV10 (U = 1.7 eV on Mn)", "starting_structure": "a measured one from the Crystallography Open Database"}, "values": {"neel_temperature_K": null, "mean_field_temperature_K": null, "curie_weiss_temperature_K": -4.8, "model_keeps_the_order": false, "magnon_bandwidth_meV": null, "mean_spins_with_what_they_induce_μB": {"Mn1": 5.0, "Mn2": 5.0}, "chief_couplings": [{"pair": "Mn1–Mn2", "distance_Å": 5.61, "neighbours": 2, "spins": "parallel", "J_meV": -0.01}, {"pair": "Mn1–Mn2", "distance_Å": 6.01, "neighbours": 2, "spins": "opposed", "J_meV": 0.01}, {"pair": "Mn1–Mn2", "distance_Å": 6.91, "neighbours": 2, "spins": "opposed", "J_meV": -0.02}, {"pair": "Mn1–Mn1", "distance_Å": 5.94, "neighbours": 4, "spins": "opposed", "J_meV": 0.02}, {"pair": "Mn1–Mn1", "distance_Å": 7.04, "neighbours": 2, "spins": "parallel", "J_meV": 0.01}, {"pair": "Mn2–Mn2", "distance_Å": 5.94, "neighbours": 4, "spins": "opposed", "J_meV": -0.63}]}, "ground_state": {"method": "r²SCAN+U+rVV10", "program": "dft", "energy_above_hull_meV_per_atom": 89, "magnetic_order": "antiferromagnetic"}, "notes_on_the_results": {"notes": ["They are fitted to E = −Σ J e·e over pairs of unit vectors, so a positive J favours parallel spins. There are 7 couplings, out to 7.0 Å, which take in those of longer bonds. Of the couplings, 1 is too small to tell from none, and taken as none. The fit has no separate term for one bond within that reach, at 7.04 Å, so its coupling is either missing or taken in by others. The fit misses the energies by 0.00 meV per spin, where those energies span 1.3 meV per spin.", "All of one atom's couplings add up to: Mn1 −0.05, Mn2 +2.53 meV. In such a sum each counts as positive where it favours this order. In the model, parallel spins lie 1.2 meV per spin above this order, with the structure held.", "Cooled in UppASD, the model ends in a spiral or canted state, 0.04 meV per spin below this order. That gain is 5.8% of the cooled state's energy. In that state the Mn1–Mn1 pairs at 5.94 Å that are opposed in this order have a mean cosine of +0.99, and the Mn1–Mn2 pairs at 6.91 Å that are opposed in this order have a mean cosine of −0.06.", "In a classical Monte Carlo (UppASD) the cooled state orders at 4.0 K, against 9.8 K in mean field. Since that state isn't the collinear order that was calculated, neither of its temperatures is given as a value. In one direction its order has next to no stiffness, since its layers or chains are hardly coupled or since couplings cancel, and a lone layer or chain of such spins never quite orders. So the Monte Carlo's figure is only an estimate: the temperature at which the order spreads across the finite sample that was simulated, or across one of its layers. Whether and where the real crystal orders would depend on its anisotropy and on quantum fluctuations, which are left out."]}, "run_times": {"this_property": ["r²SCAN+U+rVV10 single point, 14 runs (spin-polarised): from 12 s (60 atoms, 18 k-points) to 31 s (120 atoms, 8 k-points) on 16 vCPUs (AMD EPYC), summing to 5.0 min.", "UppASD, classical Heisenberg Monte Carlo temperature scan with the model's ground state (4 spins and 22 couplings per cell, supercells of some thousands of spins): 37 s on 16 vCPUs (Intel Xeon).", "Together these used 90 vCPU-minutes."]}}